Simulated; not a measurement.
{"formula": "Cs2PoI6", "space_group": "Fm-3m", "property": "lattice thermal conductivity", "of": {"temperature_K": 300}, "method": {"name": "the phonons' Boltzmann equation by relaxation times, with three-phonon and isotope scattering, and wave-like tunnelling between branches, on forces from r²SCAN+rVV10", "program": "The DFT code and phono3py 4.13, with our own scripts for the force constants", "known_error": "In our tests near 300 K, some in PBEsol, crystals that were too anharmonic for this method or had imaginary modes came out at 0.3 to 4 times the measured value."}, "notes": ["The crystal is taken as perfectly ordered, and any mixing of its elements on one kind of site, as in a solid solution, would usually lower the conductivity, and greatly if their masses differ widely.", "Po is taken as one isotope, and the defects that radioactive decay leaves in a real crystal, which lower its conductivity, are left out.", "Wavevectors q are in the reciprocal axes of the conventional cell.", "The vibrations are calculated without spin–orbit coupling, which can shift them with such heavy atoms.", "The remaining notes are on the crystal's structure and ground state.", "Nearly all the compounds of Po from which the hull is built are copies of like elements' compounds, so a missing competing phase is likelier than usual.", "Without spin–orbit coupling, the gap in r²SCAN+rVV10 of a compound of Pb, Bi or Po can be far wider than the real one, as it is in PbTe and Bi₂Te₃.", "With spin–orbit coupling a gap in r²SCAN+rVV10 is usually too narrow, so it needn't be nearer the real one than the gap without."], "caution": "Some of these results are doubtful; see the notes after them.", "structure": {"cell": {"a": 11.786}, "sites": [["Cs", "8c", 0.25, 0.25, 0.25], ["Po", "4a", 0, 0, 0], ["I", "24e", 0.2542, 0, 0]], "relaxed_in": "r²SCAN+rVV10", "starting_structure": "a calculated one from the Materials Cloud three-dimensional crystals database, as copied in the data set Massive Atomic Diversity"}, "values": {"conductivity_W_per_m_K": null}, "ground_state": {"method": "r²SCAN+rVV10", "program": "dft", "energy_above_hull_meV_per_atom": 0, "magnetic_order": "none"}, "notes_on_the_results": {"notes": ["The conductivity isn't settled, since the fitted force constants give imaginary phonons, among them one of 5i cm⁻¹ at q = (1/2, 0, 0) (in the Brillouin zone of Fm-3m), moving the atoms mostly across the wavevector, with 100% of its kinetic energy on I, which may be the fit's error or a real instability.", "With the imaginary modes simply left out, phono3py gives 0.21 W/(m K) at 300 K, as a mean over directions. That is by relaxation times and tunnelling, and without four-phonon scattering. It may be far off, and counts as no value. In our test in DFT, five real crystals with modes of up to 110i cm⁻¹ came out at 0.3 to 1.9 times their measured conductivities.", "In its harmonic spectrum, by frozen waves, a mode at Γ or on the zone's boundary is too soft, beside the calculation's noise, to be sure of its frequency or that it's real."]}, "run_times": {"this_property": ["Drawing of randomly displaced supercells: 1 s on 4 vCPUs (AMD EPYC).", "r²SCAN+rVV10 single point, 6 runs (27 atoms, 4 k-points): 1.9 to 2.4 min each on 4 vCPUs (AMD EPYC), summing to 13 min.", "r²SCAN+rVV10 single point, 54 runs: from 38 s (27 atoms, 2×2×2 k-mesh) to 2.6 min (45 atoms, 12 k-points) on 16 vCPUs, summing to 68 min.", "r²SCAN DFPT permittivity and Born charges with their ground state (9 atoms, 4×4×4 k-mesh, 6×6×6 k-mesh for the field's response in a reduced basis): 2.9 min on 16 vCPUs (AMD EPYC).", "phono3py, harmonic phonons, after a fit of force constants to given forces (9 atoms, 1,331 q-points): 11 s on 16 vCPUs (AMD EPYC).", "phono3py, phonon Boltzmann transport by relaxation times with three-phonon scattering, after a fit of force constants to given forces (9 atoms, 1,331 q-points): 49 s on 16 vCPUs (AMD EPYC).", "Together these used 20 vCPU-hours."]}}